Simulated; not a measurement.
{"formula": "MnGa2O4", "space_group": "Imma", "property": "refractive index and optical absorption", "method": {"name": "r²SCAN+U by independent particles, moved to HSE06's gap, without excitons, local fields, phonons or spin–orbit coupling", "program": "dft", "known_error": "We have no test on magnets, and in our tests on 54 other crystals with direct gaps over 1.2 eV, it missed the refractive index measured below the gap by 3% on average."}, "notes": ["HSE06 can hold up moments and open a false gap in a compound that is really a metal, as many with one d electron or a mixed valence are.", "The onsets share the error of HSE06's gap. In our tests on eight chalcogenides of divalent manganese, HSE06 missed the measured gap by 0.3 eV on average, and was about 1 eV too narrow in the one oxide.", "The remaining notes are on the crystal's structure and ground state.", "In our tests on oxides of divalent Mn or Ni, the gap in r²SCAN with a U was mostly too narrow, by up to 1.8 eV.", "r²SCAN+U can choose the wrong magnetic order, or give one to a crystal that really has none."], "caution": "Some of these results are doubtful; see the notes after them.", "values": {"refractive_index_at_long_wavelengths": 1.96, "electronic_permittivity": 3.86, "refractive_index_at_589_nm": 2.02, "refractive_index_at_589_nm_by_polarisation": {"along a": 2.01, "along b": 2.03, "along c": 2.03}, "birefringence_at_long_wavelengths": 0.02, "birefringence_at_589_nm": 0.027, "abbe_number": null, "onset_of_direct_absorption_at_1_per_μm_eV": 2.6, "onset_above_band_gap_eV": 1.22, "onset_of_direct_absorption_at_10_per_μm_eV": 4.45, "direct_absorption_at_589_nm_per_μm": 0.48, "efficiency_of_an_ideal_solar_cell_0.5_μm_thick_by_direct_absorption_percent": 11.2}, "structure": {"cell": {"a": 5.843, "b": 6.056, "c": 8.453}, "sites": [["Mn", "4c", 0.25, 0.25, 0.25], ["Ga", "4a", 0, 0, 0], ["Ga", "4e", 0, 0.25, 0.638], ["O", "8h", 0, 0.0026, 0.7681], ["O", "8i", 0.2357, 0.25, 0.995]], "relaxed_in": "r²SCAN+U (U = 1.7 eV on Mn)", "starting_structure": "a guess, made by putting other elements into another crystal's structure, and relaxing or resizing it with learned potentials"}, "ground_state": {"method": "r²SCAN+U", "program": "dft", "energy_above_hull_meV_per_atom": 66, "magnetic_order": "antiferromagnetic"}, "notes_on_the_results": {"notes": ["Every transition is moved up by 0.97 eV, which makes the least direct gap 1.38 eV, as in HSE06. That is also its band gap.", "The transition across r²SCAN+U's least direct gap is forbidden or nearly so: its Kane energy 2|p|²/m is under 0.01 eV. The first transition at that point whose mean Kane energy is 1 eV or more lies 2.63 eV higher.", "Direct absorption that is under 1 per μm, but can still matter in a thick piece, begins at the least direct gap of 1.38 eV.", "Some polarisation reaches 1 per μm at 2.50 eV, and at 2.67 eV all of them do, a spread of 0.18 eV. By axis, it is first reached at 2.58 eV along a, 2.50 eV along b and 2.67 eV along c.", "Up to 8 eV, the mean ε₂, smoothed by 0.1 eV, has a peak of 1.6 at 4.9 eV.", "Light of 589 nm lies above the direct gap, so the index there is the real part of a complex one, which we haven't tested and which can change fast with the wavelength. The mean index rises by 0.0286 from 656 to 486 nm, for an Abbe number of 35.7, which doesn't count, since the crystal absorbs at or near those wavelengths.", "Sunlight (AM1.5G) offers 33.8 mA/cm² above the band gap of 1.38 eV, of which a film 500 nm thick on a mirror, with no reflection at its front, absorbs 11.6. With only the radiative loss of a perfect absorber with that gap, a film's efficiency would be 11.2%. That is as uncertain as the absorption near the edge.", "The shift exceeds the gap that it corrects, so the strength of the absorption near the edge is uncertain. Where that absorption is strong, the index is uncertain too, even at long wavelengths. In a magnet one shift for all transitions is crude, and those within an ion's own shell, which colour many such crystals, are missing.", "The remaining notes are on the crystal's structure and ground state.", "The crystal lies 66 meV per atom above another structure of this formula, one built by analogy with a form of CoGa₂O₄, in space group Fd-3m."]}, "run_times": {"this_property": ["HSE06 single point with band energies (28 atoms, 24 k-points, bands at 4 k-points, spin-polarised): 59 s on 16 vCPUs (Intel Xeon).", "r²SCAN+U single point with independent-particle optics (28 atoms, 144 k-points, 72-point k-mesh for the optics, 221 bands, k·p interpolation between the k-points, spin-polarised): 82 s on 16 vCPUs (Intel Xeon).", "r²SCAN+U single point with independent-particle optics (28 atoms, 144 k-points, 1 k-point for the optics, 52 empty bands, spin-polarised): 59 s on 16 vCPUs (Intel Xeon).", "Together these used 53 vCPU-minutes."]}}